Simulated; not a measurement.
{"formula": "Ba3Al2SnSi", "space_group": "Imm2", "property": "surface energy and work function", "of": {"face": "(0 0 1)", "terminations": ["Ba, with Si at 0.97 Å beneath it as cut", "Ba, with Sn at 1.04 Å beneath it as cut"]}, "method": {"name": "r²SCAN on a slab", "program": "dft", "known_error": "In our r²SCAN tests, work functions were 0.2 eV too low on average and up to 0.7 (37 faces of 16 crystals), and five elements' mean surface energies within 21% of measurement; compounds' are untested."}, "notes": ["The surface stress is rough: in our test on one face of a metal, it went from 0.8 to 1.9 N/m with the mesh and the thickness.", "The cut breaks 17.2 Ba–Ba (4.37 Å), 4.3 Ba–Si (3.68 Å) and 4.3 Ba–Sn (3.74 Å) bonds per nm², for the two new faces together.", "The slab's two sides differ, so its energy and stress are their means, and any pair of numbers is in the order of the terminations.", "The slab is bare and stoichiometric. A learned potential (PET-OMat) chose its cut and starting positions, from which r²SCAN relaxed it, with its middle held. A reconstruction may have been missed, and no other thickness was tried.", "The values leave out spin–orbit coupling."], "caution": "Some of these results are doubtful; see the notes after them.", "structure": {"cell": {"a": 4.46, "b": 5.221, "c": 20.36}, "sites": [["Ba", "2a", 0, 0, 0], ["Ba", "2a", 0, 0, 0.367], ["Ba", "2b", 0, 0.5, 0.6773], ["Al", "2b", 0, 0.5, 0.1134], ["Al", "2b", 0, 0.5, 0.2396], ["Sn", "2a", 0, 0, 0.8161], ["Si", "2a", 0, 0, 0.5476]], "relaxed_in": "r²SCAN", "starting_structure": "a calculated one from the Open Quantum Materials Database", "slab": {"atoms": 14, "thickness_A": 20.4, "surface_cell": {"a": 4.46, "b": 5.22, "gamma": 90.0}}}, "values": {"mean_surface_energy_J_per_m2": 0.32, "work_function_eV": [1.7, 1.69], "mean_tensile_surface_stress_averaged_over_directions_N_per_m": 0.8, "outer_atoms_move_out_from_slab_middle_A": [{"Ba": 0.04}, {"Ba": -0.04}]}, "ground_state": {"method": "r²SCAN", "program": "dft", "energy_above_hull_meV_per_atom": 23, "magnetic_order": "none"}, "notes_on_the_results": {"notes": ["The atoms of so soft a crystal can stay where the learned potential left them, with forces under the limit, so the outer atoms' moves are unsure."]}, "run_times": {"this_property": ["The learned potential PET-OMat, first guess at the structure, which DFT may not use (7 atoms): 11 s on 4 vCPUs (AMD EPYC).", "The learned potential PET-OMat, screening and relaxations of candidate slabs, 3 runs (at most 112 atoms): from 49 s (1 face) to 2.4 min (13 faces) on 16 vCPUs (AMD EPYC), summing to 4.1 min.", "r²SCAN relaxation in a fixed cell, 5 runs (cell with vacuum): from 28 s (14 atoms, 63 k-points, 5 steps) to 2.4 min (28 atoms, 28 k-points, 6 steps) on 16 vCPUs, summing to 8.1 min.", "r²SCAN single point, 8 runs: from 28 s (7 atoms, 990 k-points) to 3.7 min (28 atoms, 66 k-points, cell with vacuum) on 16 vCPUs, summing to 12 min.", "Together these used 6.4 vCPU-hours.", "These runs were for 5 cuts of its faces together."]}}